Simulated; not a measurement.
{"formula": "Bi2RuO5", "space_group": "P2_1/c", "property": "Mössbauer parameters", "of": {"nucleus": "99Ru"}, "method": {"name": "r²SCAN", "program": "dft", "known_error": "In our tests its isomer shifts missed 11 measured ones by 0.06 mm/s on average, of a range of 1.9."}, "notes": ["The parameters are for atoms at rest. Velocities are for the γ ray of 89.4 keV. The coupling is eQVzz, for the excited level's tabulated quadrupole moment Q of +231 mb (Stone, IAEA, INDC(NDS)-0833, 2021).", "The hyperfine field rests on the calculated magnetic order, leaves out its orbital and dipolar parts, which can be as large, and isn't given as a value. In our tests on two oxides, with parallel spins, it was 0.9 and 2.9 times the measured one.", "The isomer shift is against Ru metal, from the density at the nucleus by a straight line that is fitted to the measured shifts of 11 sites. Four of those are complex ions, which we calculated in salts of our own choice. We haven't compared this nucleus's calculated couplings with measured ones.", "Spin–orbit coupling is left out, which can move the gradients at and beside Bi. In our tests it moved some heavy elements' by next to nothing, and Bi's in Bi₂Se₃ by over half.", "The gradients are those of the magnetic state, whose order, uneven filling of the orbitals or slight distortion can give a site a gradient or an asymmetry that the structure's symmetry forbids.", "The gradient at Ru depends on how its open d shell is filled, which spin–orbit coupling, left out here, can change. In our tests on four salts of Fe with nearly degenerate d orbitals, the splittings were mostly 1.6 to 3 times too large.", "The remaining notes are on the crystal's structure and ground state.", "The magnetic orders were compared without spin–orbit coupling, which is strong on Ru, and can change which is lowest.", "r²SCAN can choose the wrong magnetic order, or give one to a crystal that really has none."], "caution": "The crystal's structure or ground state is in some doubt; see the notes after the results.", "values": {"sites": {"Ru": {"isomer_shift_mm_per_s": -0.28, "quadrupole_coupling_mm_per_s": 1.21, "Vzz_1e21_V_per_m2": 15.7, "asymmetry": 0.36, "Vzz_axis": "towards a neighbouring O", "contact_hyperfine_field_T": null}}}, "structure": {"cell": {"a": 3.893, "b": 15.271, "c": 7.948, "beta": 93.95}, "sites": [["Bi", "4e", 0.1831, 0.2454, 0.3205], ["Bi", "4e", 0.2488, 0.5758, 0.8661], ["Ru", "4e", 0.2404, 0.5672, 0.4175], ["O", "4e", 0.1432, 0.172, 0.5808], ["O", "4e", 0.205, 0.5013, 0.212], ["O", "4e", 0.242, 0.6422, 0.6289], ["O", "4e", 0.2569, 0.0458, 0.063], ["O", "4e", 0.2714, 0.6774, 0.2822]], "relaxed_in": "r²SCAN", "starting_structure": "a calculated one from the Alexandria database"}, "ground_state": {"method": "r²SCAN", "program": "dft", "energy_above_hull_meV_per_atom": 97, "magnetic_order": "antiferromagnetic"}, "notes_on_the_results": {"notes": ["At Ru the calculation gives a contact hyperfine field of size 35.3 T.", "By Löwdin's projections, Ru's d orbitals hold 6.19 electrons, and dxy + dx²−y² − (dxz + dyz)/2 − dz² is +0.56, with z along the axis of Vzz. These counts move charge from anions to cations, so they compare only between sites with like neighbours, and to about 0.03 electron. A positive imbalance makes Vzz more positive, but uneven p orbitals, which aren't counted, often outweigh it.", "The remaining notes are on the crystal's structure and ground state.", "The crystal's relaxation began in space group Pnma with 32 atoms in the primitive cell, and didn't keep that symmetry.", "One compound that might be among its lowest competing phases, Bi₁₅Ru₁₆O₅₅ (from the Materials Project, space group Cm, with 172 atoms in its primitive cell), went uncalculated, so the energy above the hull may be too low.", "The ground state's band edges weren't searched for again with spin–orbit coupling, so its gap with that may be too wide.", "Without a U, the gap in r²SCAN of a compound with moments on an open d shell can be several times too narrow."]}, "run_times": {"this_property": ["r²SCAN single point with electric field gradients (64 atoms, 48 k-points, spin-polarised): 3.3 min on 16 vCPUs (AMD EPYC).", "r²SCAN single point (64 atoms, 48 k-points, spin-polarised): 4.2 min on 16 vCPUs (AMD EPYC).", "Together these used 2.0 vCPU-hours."]}}